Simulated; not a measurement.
{"material": "HfNi₂Ga on N-terminated diamond(001)", "family": "contacts to diamond", "design": {"semiconductor": "diamond", "face": "(001)", "contact": "HfNi2Ga", "termination": "N"}, "name": "HfNi₂Ga on N-terminated diamond(001)", "semiconductor": "diamond", "semiconductor_face": "(001)", "contact": "HfNi2Ga", "contact_structure": "relaxed from COD 1523077", "contact_space_group": "Fm-3m", "spin": "none, so any magnetic order is left out", "terminating_element": "N", "segregated_element": null, "method": "Periodic cells of alternating semiconductor and contact, each with two interfaces and its own orientation of the contact, which takes the strain. The learned potential PET-MAD chose each cell's endings and arrangement. Our DFT code then relaxed all but the semiconductor's middle in r²SCAN (PAW, 480 eV). A barrier joins r²SCAN's Fermi level to the bulk's HSE06 band edges through the electrostatic potential in that middle, with spin–orbit coupling in the valence edge. It and the interface energy are means of the cell's two interfaces. The interface energy is against the bulk semiconductor and the strained contact, whose strain energy is the learned potential's, at the chemical potentials given, which are in the middle of any range that is left free, and against the pure element for any added atoms. That with no reservoir has each cell at the potentials that favour it least, of those that the two crystals allow. A relaxation has settled once its forces are under 0.12 eV/Å and the next step promises under 0.03 eV, or once they are under 0.35 eV/Å and two steps have gained under 0.03 eV.", "check_against_measurements": {"summary": "This method failed its comparison with measurements on such contacts. Against published hole barriers of 38 contacts on bare or terminated diamond, it was 0.62 eV off (root mean square), and 0.31 eV too high on average. The difference between two contacts or terminations was 0.66 eV off, which ties with the 0.67 eV of predicting none. Compounds and interface energies are unchecked. That comparison came before terminated faces were made to keep their order, and a rerun of most of those cases was no better. The calculated gap is 5.30 eV, against a measured 5.47 (as quoted by Baumann and Nemanich, Journal of Applied Physics 83, 2072, 1998). So these values are this method's, and aren't known to be a real contact's.", "properties": {}}, "notes": ["with one cell, the barrier is that of the arrangement found, and another search could give a different one", "every interface is clean and at 0 K; the search lets the outer 3 to 4 Å of each crystal mix, which for a reactive metal can take up most or all of the contact, as that may be only 11 Å thick", "the search is short and can miss the lowest arrangement, and the barriers have no image lowering or band bending", "the k-mesh is shifted to leave out the zone's centre, so states at a band's very edge aren't sampled; a negative barrier means that the Fermi level lies in the band, and its size is rough", "VASP supplied the band edges' small steps from the k-mesh to the true extrema, and the spin–orbit shift", "each face has one terminating atom for each of its outer atoms, and the search favoured arrangements that keep that layer on it under the contact"], "electron_barrier_eV": 4.03, "hole_barrier_eV": 1.27, "hse06_band_gap_eV": 5.3, "interface_energy_J_per_m2": 2.34, "interface_energy_with_no_reservoir_J_per_m2": 2.72, "values_are": "means over the cells", "cells_without_a_result": 0, "barrier_standard_error_eV": 0.17, "barrier_standard_error_is": "from the 0.17 eV by which such a contact's cells usually scatter", "chemical_potentials_against_the_elements_eV": {"C": 0.0, "Hf": -0.74, "Ni": -0.37, "Ga": -0.74}, "cells": [{"contact_face": "(100)", "contact_strains_percent": [-6.5, -6.5], "area_angstrom2": 31.7, "formula": "C100Ga10Hf10N10Ni16", "electron_barrier_eV": 4.03, "hole_barrier_eV": 1.27, "interface_energy_J_per_m2": 2.34, "k_mesh": [6, 6, 1], "largest_force_eV_per_angstrom": 0.336, "relaxation_settled": true, "thickest_mixed_layer_angstrom": 0.0, "contact_atoms": 36, "contact_atoms_over_3.6_angstrom_from_the_semiconductors": 28, "structure_from_the_learned_potential": {"lattice_angstrom": [[2.518, 5.035, 0.0], [-5.035, 2.518, 0.0], [1.537, 1.79, 35.522]], "species": ["Ga", "Hf", "Hf", "Ga", "Ni", "Ni", "Ni", "Ni", "Ga", "Ga", "Hf", "Hf", "N", "N", "N", "N", "N", "C", "C", "C", "C", "C", "C", "C", "C", "C", "C", "C", "C", "C", "C", "C", "C", "C", "C", "C", "C", "C", "C", "C", "C", "C", "C", "C", "C", "C", "C", "C", "C", "C", "C", "C", "C", "C", "C", "C", "C", "C", "C", "C", "C", "C", "C", "C", "C", "C", "C", "C", "C", "C", "C", "C", "C", "C", "C", "C", "C", "C", "C", "C", "C", "C", "C", "C", "C", "C", "C", "C", "C", "C", "C", "C", "C", "C", "C", "C", "C", "C", "C", "C", "C", "C", "C", "C", "C", "C", "C", "C", "C", "C", "C", "C", "C", "C", "C", "C", "C", "N", "N", "N", "N", "N", "Hf", "Hf", "Ga", "Ga", "Ni", "Ni", "Ni", "Ni", "Ga", "Hf", "Hf", "Ga", "Ni", "Ni", "Ni", "Ni", "Ga", "Ga", "Hf", "Hf", "Ni", "Ni", "Ni", "Ni"], "cartesian_positions_angstrom": [[-1.405, 6.642, -14.979], [-2.684, 4.138, -14.917], [1.138, 5.412, -14.844], [-0.145, 2.896, -14.769], [-2.137, 2.284, -13.243], [-0.833, 4.867, -13.209], [-3.225, 6.013, -13.209], [-4.438, 3.365, -13.123], [1.018, 5.191, -11.862], [-2.526, 4.363, -11.696], [-0.256, 2.578, -11.386], [-3.696, 1.953, -10.873], [-1.746, 1.335, -10.347], [0.289, 1.23, -9.72], [-0.04, 3.795, -9.701], [-2.49, 3.703, -9.696], [-2.647, 6.273, -9.634], [-1.052, 1.241, -9.073], [-1.248, 3.788, -8.899], [1.184, 3.775, -8.889], [-1.455, 6.303, -8.838], [-3.675, 3.802, -8.839], [-1.239, 2.503, -8.054], [1.257, 5.058, -8.05], [-1.28, 5.052, -8.003], [-3.763, 5.048, -7.962], [-3.777, 2.524, -7.966], [-0.003, 5.062, -7.145], [-2.51, 2.49, -7.133], [-0.003, 2.511, -7.13], [-0.01, 0.028, -7.108], [-2.521, 5.038, -7.083], [-0.004, 3.781, -6.251], [-2.514, 3.767, -6.221], [-0.016, 1.273, -6.221], [0.011, 6.298, -6.232], [-2.518, 6.308, -6.224], [-1.257, 6.306, -5.346], [-1.256, 3.785, -5.34], [1.253, 3.78, -5.349], [-3.783, 3.77, -5.335], [-1.261, 1.258, -5.327], [-3.776, 5.04, -4.454], [1.259, 5.032, -4.447], [-1.26, 5.05, -4.453], [-1.258, 2.523, -4.45], [-3.775, 2.516, -4.446], [0.0, 5.036, -3.561], [-2.518, 2.518, -3.561], [-2.518, 5.036, -3.561], [0.0, 0.0, -3.561], [0.0, 2.518, -3.561], [0.0, 6.294, -2.67], [-2.518, 3.777, -2.67], [-2.518, 6.294, -2.67], [0.0, 1.259, -2.67], [0.0, 3.777, -2.67], [1.259, 3.777, -1.78], [-1.259, 1.259, -1.78], [-1.259, 3.777, -1.78], [-1.259, 6.294, -1.78], [-3.777, 3.777, -1.78], [1.259, 5.036, -0.89], [-1.259, 2.518, -0.89], [-1.259, 5.036, -0.89], [-3.777, 2.518, -0.89], [1.259, 2.518, -0.89], [-2.518, 5.036, 0.0], [0.0, 0.0, 0.0], [0.0, 2.518, 0.0], [0.0, 5.036, 0.0], [-2.518, 2.518, 0.0], [-2.518, 6.294, 0.89], [0.0, 1.259, 0.89], [0.0, 3.777, 0.89], [-2.518, 1.259, 0.89], [-2.518, 3.777, 0.89], [-1.259, 3.777, 1.78], [-1.259, 6.294, 1.78], [-3.777, 3.777, 1.78], [1.259, 3.777, 1.78], [-1.259, 1.259, 1.78], [-1.259, 5.036, 2.67], [-3.777, 2.518, 2.67], [1.259, 2.518, 2.67], [1.259, 5.036, 2.67], [-1.259, 2.518, 2.67], [0.0, 2.518, 3.561], [0.0, 5.036, 3.561], [-2.518, 2.518, 3.561], [-2.518, 5.036, 3.561], [0.0, 0.0, 3.561], [0.003, 1.263, 4.442], [-2.527, 3.77, 4.45], [-2.524, 1.263, 4.455], [-0.004, 3.774, 4.459], [-2.525, 6.296, 4.452], [-1.268, 3.772, 5.33], [-1.247, 1.253, 5.32], [-3.788, 3.785, 5.346], [-1.274, 6.303, 5.341], [1.257, 3.772, 5.356], [-1.264, 5.03, 6.203], [-1.26, 2.494, 6.209], [1.249, 5.052, 6.226], [-3.801, 2.553, 6.242], [-3.776, 5.017, 6.261], [-0.017, 5.03, 7.072], [-2.528, 2.52, 7.066], [-2.502, 5.029, 7.12], [2.48, 5.054, 7.163], [-0.009, 2.499, 7.154], [-0.111, 6.281, 7.946], [-2.329, 3.771, 7.946], [0.066, 3.781, 7.998], [-2.538, 6.292, 8.016], [-0.211, 1.285, 8.183], [-1.138, 3.797, 8.74], [1.288, 3.766, 8.814], [-1.293, 6.378, 8.811], [-1.555, 1.296, 8.825], [0.479, 1.19, 9.46], [-2.612, 3.086, 9.98], [1.502, 4.983, 10.5], [-1.265, 5.716, 10.808], [0.224, 2.368, 10.97], [-1.871, 1.678, 12.232], [-2.959, 5.214, 12.321], [-0.562, 4.065, 12.321], [-4.173, 2.758, 12.353], [1.391, 4.661, 13.878], [0.106, 2.143, 13.953], [-1.104, 5.94, 14.029], [-2.383, 3.434, 14.087], [-4.312, 2.794, 15.639], [-0.46, 4.035, 15.645], [-1.729, 1.505, 15.657], [-3.046, 5.329, 15.628], [0.133, 2.156, 17.317], [-1.125, 5.932, 17.316], [-2.385, 3.416, 17.316], [1.392, 4.673, 17.317], [-3.041, 5.326, 18.98], [-1.726, 1.503, 19.005], [-0.46, 4.04, 18.997], [-4.31, 2.797, 18.989]]}, "structure_relaxed_in_r2scan": {"lattice_angstrom": [[2.518, 5.035, 0.0], [-5.035, 2.518, 0.0], [1.82, 1.818, 35.842]], "species": ["Ga", "Hf", "Hf", "Ga", "Ni", "Ni", "Ni", "Ni", "Ga", "Ga", "Hf", "Hf", "N", "N", "N", "N", "N", "C", "C", "C", "C", "C", "C", "C", "C", "C", "C", "C", "C", "C", "C", "C", "C", "C", "C", "C", "C", "C", "C", "C", "C", "C", "C", "C", "C", "C", "C", "C", "C", "C", "C", "C", "C", "C", "C", "C", "C", "C", "C", "C", "C", "C", "C", "C", "C", "C", "C", "C", "C", "C", "C", "C", "C", "C", "C", "C", "C", "C", "C", "C", "C", "C", "C", "C", "C", "C", "C", "C", "C", "C", "C", "C", "C", "C", "C", "C", "C", "C", "C", "C", "C", "C", "C", "C", "C", "C", "C", "C", "C", "C", "C", "C", "C", "C", "C", "C", "C", "N", "N", "N", "N", "N", "Hf", "Hf", "Ga", "Ga", "Ni", "Ni", "Ni", "Ni", "Ga", "Hf", "Hf", "Ga", "Ni", "Ni", "Ni", "Ni", "Ga", "Ga", "Hf", "Hf", "Ni", "Ni", "Ni", "Ni"], "cartesian_positions_angstrom": [[-1.584, 6.607, -14.955], [-2.844, 4.112, -15.089], [0.945, 5.369, -14.81], [-0.32, 2.862, -14.851], [-2.315, 2.311, -13.279], [-1.083, 4.726, -13.141], [-3.438, 5.884, -13.182], [-4.588, 3.404, -13.222], [0.852, 5.163, -11.839], [-2.535, 4.829, -11.289], [-0.362, 2.576, -11.391], [-3.633, 2.165, -10.838], [-1.773, 1.332, -10.339], [0.278, 1.238, -9.711], [-0.016, 3.786, -9.714], [-2.488, 3.682, -9.674], [-2.602, 6.261, -9.689], [-1.056, 1.232, -9.068], [-1.226, 3.779, -8.883], [1.21, 3.773, -8.904], [-1.417, 6.302, -8.857], [-3.679, 3.804, -8.81], [-1.218, 2.49, -8.053], [1.274, 5.05, -8.064], [-1.256, 5.059, -8.016], [-3.756, 5.05, -7.963], [-3.783, 2.508, -7.97], [0.014, 5.052, -7.151], [-2.498, 2.483, -7.136], [0.01, 2.508, -7.109], [-0.005, 0.02, -7.106], [-2.501, 5.043, -7.097], [-0.0, 3.782, -6.242], [-2.506, 3.768, -6.236], [-0.006, 1.258, -6.215], [0.009, 6.287, -6.237], [-2.512, 6.301, -6.226], [-1.256, 6.297, -5.342], [-1.254, 3.777, -5.341], [1.261, 3.777, -5.348], [-3.772, 3.773, -5.341], [-1.26, 1.259, -5.338], [-3.771, 5.036, -4.448], [1.261, 5.034, -4.449], [-1.262, 5.038, -4.448], [-1.258, 2.515, -4.445], [-3.778, 2.516, -4.447], [0.0, 5.036, -3.561], [-2.518, 2.518, -3.561], [-2.518, 5.036, -3.561], [0.0, 0.0, -3.561], [0.0, 2.518, -3.561], [0.0, 6.294, -2.67], [-2.518, 3.777, -2.67], [-2.518, 6.294, -2.67], [0.0, 1.259, -2.67], [0.0, 3.777, -2.67], [1.259, 3.777, -1.78], [-1.259, 1.259, -1.78], [-1.259, 3.777, -1.78], [-1.259, 6.294, -1.78], [-3.777, 3.777, -1.78], [1.259, 5.036, -0.89], [-1.259, 2.518, -0.89], [-1.259, 5.036, -0.89], [-3.777, 2.518, -0.89], [1.259, 2.518, -0.89], [-2.518, 5.036, 0.0], [0.0, 0.0, 0.0], [0.0, 2.518, 0.0], [0.0, 5.036, 0.0], [-2.518, 2.518, 0.0], [-2.518, 6.294, 0.89], [0.0, 1.259, 0.89], [0.0, 3.777, 0.89], [-2.518, 1.259, 0.89], [-2.518, 3.777, 0.89], [-1.259, 3.777, 1.78], [-1.259, 6.294, 1.78], [-3.777, 3.777, 1.78], [1.259, 3.777, 1.78], [-1.259, 1.259, 1.78], [-1.259, 5.036, 2.67], [-3.777, 2.518, 2.67], [1.259, 2.518, 2.67], [1.259, 5.036, 2.67], [-1.259, 2.518, 2.67], [0.0, 2.518, 3.561], [0.0, 5.036, 3.561], [-2.518, 2.518, 3.561], [-2.518, 5.036, 3.561], [0.0, 0.0, 3.561], [0.003, 1.26, 4.448], [-2.515, 3.773, 4.447], [-2.513, 1.266, 4.45], [0.002, 3.772, 4.451], [-2.52, 6.292, 4.455], [-1.258, 3.768, 5.327], [-1.25, 1.26, 5.33], [-3.781, 3.78, 5.341], [-1.264, 6.3, 5.337], [1.257, 3.77, 5.351], [-1.268, 5.024, 6.203], [-1.25, 2.504, 6.22], [1.258, 5.043, 6.224], [-3.791, 2.547, 6.241], [-3.782, 5.014, 6.26], [-0.016, 5.018, 7.07], [-2.511, 2.523, 7.075], [-2.511, 5.016, 7.123], [2.486, 5.063, 7.162], [-0.007, 2.501, 7.169], [-0.086, 6.264, 7.914], [-2.359, 3.767, 7.959], [0.054, 3.776, 8.008], [-2.541, 6.294, 7.989], [-0.195, 1.285, 8.174], [-1.172, 3.807, 8.79], [1.282, 3.761, 8.816], [-1.279, 6.384, 8.775], [-1.529, 1.276, 8.817], [0.518, 1.176, 9.444], [-2.655, 2.869, 9.941], [1.619, 4.966, 10.497], [-1.242, 5.243, 10.395], [0.396, 2.379, 10.938], [-1.73, 1.621, 12.318], [-2.709, 5.307, 12.241], [-0.366, 4.16, 12.281], [-3.987, 2.717, 12.38], [1.548, 4.67, 13.906], [0.272, 2.167, 13.915], [-0.965, 5.934, 14.178], [-2.235, 3.442, 14.094], [-4.228, 2.848, 15.73], [-0.322, 3.96, 15.756], [-1.53, 1.516, 15.747], [-2.982, 5.31, 15.748], [0.253, 2.155, 17.461], [-1.008, 5.932, 17.473], [-2.266, 3.415, 17.447], [1.511, 4.674, 17.495], [-2.994, 5.276, 19.196], [-1.547, 1.568, 19.188], [-0.343, 3.956, 19.206], [-4.18, 2.888, 19.186]]}}], "notes_on_the_results": {"notes": ["the search could add or remove atoms at the chemical potentials given, as if from a reservoir, and the interface energy includes what that gained; had the two crystals been their only source, with pure elements left over, the same cells would give 2.72 J/m², or less if those elements reacted in turn"]}, "run_times": ["structure search with the learned potential PET-MAD (146 atoms): 998 s on 16 vCPUs (Intel Xeon).", "r²SCAN relaxation in our DFT code (146 atoms): 332 s on 16 vCPUs (AMD EPYC).", "r²SCAN single point in our DFT code (146 atoms): 1,174 s on 16 vCPUs (AMD EPYC)."]}